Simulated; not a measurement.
{"formula": "Hg3CdS4", "space_group": "Pmn2_1", "property": "point defect", "of": {"defect": "S on Hg's site", "site": ["Hg", "4b", 0.2497, 0.3333, 0.4999]}, "method": {"name": "r²SCAN+rVV10 supercell at one k-point, searched from several starting structures in PBEsol, corrected for its size, and set against HSE06's band edges", "program": "VASP 6.6.1, with our DFT code for the band edges and the permittivity, and pydefect 0.10.1 for the correction"}, "notes": ["Charges from +4 to 0 were calculated, in a supercell of 48 atoms whose images lie 9.9 Å apart. There, at one mean-value k-point, away from Γ, VASP relaxed 19 defect structures with PBEsol, and then, with r²SCAN+rVV10, the best at each charge that the defect held. A relaxation stops, often at its first step in the second functional, once it is predicted to gain under 4 meV more in the first or 8 meV in the second, and that gain is counted. One that runs out of steps may have up to 50 meV left. The size correction (after Kumagai and Oba) uses a static permittivity of 15.6 to 16.8 by axis, from our DFT code's perturbation theory with r²SCAN. That functional gives this crystal a direct gap of only 0.31 eV, so the permittivity is a rough one, from a coarse k-mesh that avoids the points of high symmetry. Of two sites it is on the one that is lowest at a charge of +4, by 0.08 eV in PBEsol. Its other charges were started only there, and on another site its levels may differ."], "caution": "Some of these results are doubtful; see the notes after them.", "structure": {"cell": {"a": 8.323, "b": 7.209, "c": 6.791}, "sites": [["Hg", "2a", 0, 0.1672, 0], ["Hg", "4b", 0.2497, 0.3333, 0.4999], ["Cd", "2a", 0, 0.8327, 0.4997], ["S", "2a", 0, 0.1641, 0.6231], ["S", "2a", 0, 0.8332, 0.1262], ["S", "4b", 0.2486, 0.6673, 0.6229]], "relaxed_in": "r²SCAN+rVV10", "starting_structure": "a calculated one from the Alexandria database"}, "values": {"host_band_gap_eV": 0.89, "stable_charges": [2, 1, 0], "further_charges_may_be_stable": true, "transition_levels": [{"charges": "+2/+1", "above_valence_band_eV": 0.3, "below_conduction_band_eV": 0.59}, {"charges": "+1/0", "above_valence_band_eV": 0.56, "below_conduction_band_eV": 0.33}], "formation_energy_with_fermi_level_at_valence_band_top_eV": {"+2": 0.69, "+1": 0.99, "0": 1.55}, "formation_energy_with_fermi_level_in_mid_gap_eV": 1.44, "growth_for_these_energies": {"favours_the_defect": "most", "chemical_potentials_from_elements_at_0_K_eV": {"S": 0.0, "Hg": -0.48}, "in_equilibrium_with": ["the phases into which the crystal would decompose, in its place", "elemental S", "solid HgS from the Materials Project"]}, "opposite_growth": {"chemical_potentials_from_elements_at_0_K_eV": {"S": -0.48, "Hg": 0.0}, "in_equilibrium_with": ["the phases into which the crystal would decompose, in its place", "elemental Hg", "solid HgS from the Materials Project"], "adds_to_formation_energy_eV": 0.97}, "unpaired_electrons": {"+2": 0, "+1": 1, "0": 0}, "capture_of_a_carrier": {"charge_before": 0, "captures": "hole", "zero_phonon_line_eV": 0.56, "relaxation_energy_eV": 0.4, "mean_phonon_energy_meV": 17, "huang_rhys_factor": null, "classical_barrier_to_nonradiative_capture_eV": 0.02, "emission_peak_if_radiative_eV": null, "emission_width_at_300_K_eV": null}}, "ground_state": {"method": "r²SCAN+rVV10", "program": "our DFT code", "energy_above_hull_meV_per_atom": 36, "magnetic_order": "none"}, "notes_on_the_results": {"notes": ["Aligned by the mean electrostatic potential, HSE06's valence-band top lies 0.34 eV below r²SCAN+rVV10's, and its conduction-band bottom 0.29 eV above r²SCAN+rVV10's, whose gap is 0.26 eV with the supercell's settings. These values leave out spin–orbit coupling, which narrows the ground state's gap by 0.04 eV. Unless it is said below, a deep level stays put while those edges move, so its depth changes by that edge's shift.", "At a charge of +2, it has 2 S at 1.99 to 2.04 Å, where Hg had 4 S at 2.55 Å (of which 2 S are now 2.76 to 2.79 Å away), and lies 0.4 Å off the site. At a charge of +1, with one unpaired electron and 41% of the atoms' spin on one S, it has 2 S at 2.02 to 2.05 Å, where Hg had 4 S at 2.55 Å (of which 2 S are now 2.96 Å away), and lies 0.7 Å off the site. At a charge of 0, it has 2 S at 2.06 to 2.09 Å, where Hg had 4 S at 2.55 Å (of which 2 S are now 2.89 to 3.20 Å away), and lies 1.0 Å off the site, and 2 S atoms have moved 0.6 to 0.7 Å off their sites.", "These energies put the crystal 36 meV per atom above its competing phases of other formulas, so it is taken as level with them, which narrows the chemical potentials' range or fixes them.", "At a charge of 0 the defect can capture a hole from the valence-band top, which frees 0.56 eV. The atoms then move, by 33.2 amu^½ Å in mass-weighted distance, and give 0.40 eV to phonons, so the emission peaks at 0.16 eV. Of that relaxation, 0.12 eV is the correction for the cell's size, mostly for the ions' polarisation beyond it. The motion and its forces are only those within the cell. By the forces that set off that motion, the phonons' mean energy is 17 meV, and so the Huang–Rhys factor is 24. That makes the band 0.20 eV wide at half its height in the cold, and 0.35 eV at 300 K. The two states' parabolas cross 0.02 eV up, which is the classical barrier to capture without light. Any error in HSE06's gap passes into these energies. Stiff modes rule the phonons' mean energy, and far softer ones the atoms' motion, so that Huang–Rhys factor can't be trusted. By these energies so much of what the capture frees goes to phonons that it would hardly give light, so its peak and width are only for information. In our tests in GaN, this method's emission peaks were 0.15 to 0.9 eV too low.", "No run was made at a negative charge, since the search stops where PBEsol shows no level of the defect's own for more electrons, so such a state isn't ruled out.", "The level (+2/+1) lies inside r²SCAN's own valence band, and would leave the gap if it moved with that edge to HSE06's. Only the nearest neighbours are listed, so longer bonds may be left out.", "Another form of this crystal is 1 meV per atom lower, so this one may be unstable to a distortion that this supercell can't hold.", "The remaining notes are on the crystal's structure and ground state.", "In r²SCAN+rVV10, a gap as narrow as this crystal's is often half the real one, or less."], "on_the_method": {"known_error": "This sort of defect wasn't checked systematically, but donors' levels deeper than 0.1 eV were 0.4 eV from measured ones on average, and anion vacancies' 0.6 eV; formation energies were 0.5 eV off for Schottky and Frenkel pairs, nearly all in halides, and a like calculation of neutral oxygen vacancies was 0.8 eV off."}}, "run_times": {"this_property": ["Our DFT code, r²SCAN single point, 2 runs (16 atoms): 17 s (24 k-points) and 50 s (96 k-points) on 4 vCPUs (AMD EPYC).", "Our DFT code, r²SCAN single point with band energies (16 atoms, 72 k-points, bands at 93 k-points): 28 s on 16 vCPUs (AMD EPYC).", "Our DFT code, r²SCAN single point with band energies (16 atoms, 72 k-points, bands at 4 k-points): 35 s on 4 vCPUs (AMD EPYC).", "Our DFT code, HSE06 single point (16 atoms, 54 k-points): 2.0 min on 32 vCPUs (AMD EPYC).", "Our DFT code, r²SCAN single point with band energies (16 atoms, 54 k-points, bands at 4 k-points): 30 s on 4 vCPUs (AMD EPYC).", "Our DFT code, r²SCAN DFPT permittivity and Born charges with their ground state (16 atoms, 24 k-points): 4.3 min on 16 vCPUs (AMD EPYC).", "Our DFT code, r²SCAN DFPT Γ-point phonons with their ground state (16 atoms, 24 k-points): 37 min on 16 vCPUs (AMD EPYC).", "pydefect, finite-size charge corrections, 25 runs: 2 to 4 s each on 4 vCPUs, summing to 56 s.", "Its runs, timed or not, include those on the perfect crystal, and any on an element, but not those behind its hull of competing phases."]}}